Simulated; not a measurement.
{"material": "amorphous SiO₂/largely crystalline HfO₂ with an oxide layer of Ba, at 3.6×10¹⁴ cations/cm²", "family": "thinner and thicker dipole layers between amorphous silica and largely crystalline hafnia", "design": {"dopant": "Ba", "codopant": null, "share": 50, "cations": 4}, "added_cations_1e14_per_cm2": {"Ba": 3.63}, "method": "Learned potentials made this structure. NEP89 quenched the two films, and PET-MAD relaxed them, and then, with every mass set to 25 u, melted the middle of the stack at 5000 K, held it at 3200 K for 4.5 ps, cooled it to 1400 K in 9 ps and then to 100 K, and relaxed it. r²SCAN at 500 eV (PAW, Γ point, dipole correction) then relaxed it for up to 12 steps, towards 0.12 eV/Å. Atoms tagged 0 stayed where the potentials put them, and those tagged 2 moved as one body. The undoped stacks' and crystalline oxides' values were calculated beforehand in the DFT code, with the same PAW files. A threshold shift is the vacuum step of a blank, which is the same stack with a layer of HfO₂, less this stack's. The blank's layer has as many cations as this one. What HSE06 adds to the blank is taken from a blank with eight. No cell was tested for whether bonds still join the silica to the hafnia.", "check_against_measurements": "At this dose the method failed its check. With La, Al and Y, mean shifts from the blank were 0.165 V off, where predicting no shift gives 0.166, though the three came out in the measured order. From the stack with no layer, which wasn't the check's zero, they were 0.05 V off. The measured values were interpolated or scaled from other doses, and the other elements and quantities are unchecked at this one. No measured shift was compared for Ba.", "limits": "There is no silicon channel, gate metal or fixed charge, and the layer was put at the interface by hand. The potentials have no explicit long-range electrostatics. PET-MAD's energies favour large dipoles more than r²SCAN's do, so it probably exaggerates differences between layers. The slab's free faces can set its gap. The melt's height is fixed by an assumed volume for each oxide, which the added thickness mostly repeats.", "note": "This is one small glass. Its step scatters from glass to glass by 0.6 to 1.2 V, depending on the layer, so only the mean of many is a prediction. A state's shares are as the DFT code divides it among the atoms, and another division would give other shares.", "zero_of_the_shifts": "The blank only adds HfO₂ to HfO₂, which should shift nothing, yet its vacuum step lies 0.21 ± 0.05 V from that of the stack with no layer, for an unknown cause. So the zero of these shifts is unsure by about that much, and those from the blank were mostly more negative than the measured ones.", "threshold_shift_of_all_cells_V": {"mean": -0.871, "standard_error": 0.087, "cells": 127, "mean_from_the_stack_with_no_layer": -0.658}, "r2SCAN": {"vacuum_step_hafnia_less_silica_eV": 0.085, "slab_gap_eV": 3.823, "highest_filled_state_shares": {"O": 0.95, "Si": 0.0, "Hf": 0.05, "Ba": 0.0}, "lowest_empty_state_shares": {"O": 0.61, "Si": 0.21, "Hf": 0.02, "Ba": 0.16}, "threshold_shift_V": -1.95, "largest_force_left_eV_per_angstrom": 0.103, "dopants": {"Ba": {"effective_coordination_number": 4.51, "oxygen_bond_angstrom": 2.636, "share_of_its_oxygens_on_Si": 0.53, "share_of_its_oxygens_on_Hf": 0.59}}, "Si_O_Si_bridges": 45, "oxygens_on_one_Si": 6, "O_O_bonds": 0}, "structure_from_the_learned_potentials": {"cell_angstrom": [10.5, 10.5, 28.0], "elements": "O Si O O Si Si O O O O O Si O Si O Si O O Si O O O O Si Si O Si O Si O Si O O O Si Si O O Si O O O Si O Si O Si Si Si O O O Si Si O O O Si O O O O O O O Si O O O O O O O O O Hf Hf O O O O O O O O Hf O O O O O O O Hf O O O O O O Hf Hf O O O O Hf O Hf Hf O O O Hf Hf O O O O Hf O O O Hf O Hf O O O Hf Hf Hf O Hf O Hf O Hf Hf Hf Hf O O Hf Ba Ba O O Ba O O Ba", "tags": "10000011001001100010110110111100101010111001000100110000111000100000101021221112222212211222121221111221111112211112122111212222222222111122111111111111", "positions_angstrom": [[8.321, 9.441, 9.738], [5.124, 1.172, 6.328], [5.323, 3.706, 8.666], [8.865, 1.651, 6.03], [7.66, 2.62, 6.549], [10.136, 1.412, 7.001], [7.87, 1.743, 12.618], [3.678, 0.322, 10.674], [8.237, 4.099, 6.297], [4.528, 6.225, 8.672], [10.088, 8.805, 11.854], [8.641, 9.618, 8.157], [7.549, 8.554, 5.306], [3.792, 1.0, 12.174], [3.152, 2.518, 12.051], [0.167, 6.698, 8.692], [8.772, 8.165, 7.455], [3.753, 8.69, 9.133], [2.868, 10.003, 9.516], [9.89, 0.076, 7.879], [9.752, 3.626, 10.668], [5.323, 1.34, 12.644], [0.75, 8.021, 7.895], [9.668, 7.267, 11.466], [0.326, 10.216, 11.219], [2.434, 0.303, 8.191], [7.286, 8.625, 10.73], [8.121, 7.232, 11.09], [2.377, 3.494, 11.006], [3.342, 4.448, 10.132], [5.025, 7.752, 8.716], [9.002, 6.321, 5.487], [6.316, 1.908, 10.391], [10.246, 2.674, 8.029], [8.835, 2.11, 13.92], [6.013, 2.256, 8.862], [1.064, 0.251, 12.502], [3.163, 4.462, 7.268], [10.441, 2.449, 9.719], [1.373, 4.358, 11.979], [6.76, 9.185, 12.088], [3.552, 1.296, 5.947], [1.809, 5.321, 6.966], [3.363, 0.028, 13.371], [9.44, 5.14, 6.515], [1.423, 5.681, 8.519], [2.34, 0.419, 6.582], [10.228, 4.313, 12.119], [8.935, 7.883, 5.847], [7.305, 10.165, 7.433], [1.479, 9.527, 10.246], [9.618, 3.496, 13.363], [4.047, 4.688, 8.66], [1.264, 8.144, 6.346], [5.156, 1.198, 7.965], [0.493, 4.634, 6.246], [6.116, 7.965, 9.836], [6.474, 2.328, 11.981], [10.113, 0.958, 10.386], [9.471, 5.82, 7.993], [0.996, 1.225, 6.176], [10.416, 8.448, 5.443], [9.843, 5.921, 12.392], [2.024, 6.709, 6.1], [6.22, 2.295, 5.837], [6.49, 9.203, 6.385], [7.465, 2.416, 8.153], [5.609, 8.139, 7.24], [0.13, 6.971, 10.235], [2.268, 9.375, 6.059], [1.541, 2.616, 9.943], [5.518, 10.246, 5.65], [4.492, 5.177, 22.644], [3.381, 1.388, 18.267], [6.976, 10.426, 20.877], [8.451, 3.426, 22.263], [9.482, 7.278, 18.397], [5.828, 1.743, 19.006], [10.38, 6.628, 16.799], [1.726, 3.423, 20.878], [4.494, 8.675, 22.641], [6.973, 3.427, 20.881], [9.699, 3.434, 20.676], [4.494, 1.676, 22.641], [2.829, 3.816, 17.522], [5.861, 5.177, 21.171], [4.452, 10.428, 20.684], [7.714, 6.512, 18.144], [7.916, 3.819, 17.784], [1.726, 6.922, 20.88], [2.052, 1.671, 22.691], [9.746, 1.678, 22.63], [5.972, 0.351, 16.788], [0.613, 5.173, 21.163], [8.696, 1.438, 18.151], [7.306, 8.677, 22.692], [2.051, 5.17, 22.693], [0.572, 1.771, 19.011], [5.614, 8.676, 19.104], [0.735, 0.268, 16.73], [1.317, 0.255, 14.571], [0.616, 8.672, 21.16], [4.448, 6.928, 20.685], [4.389, 7.662, 14.186], [0.451, 8.688, 19.099], [0.324, 3.47, 16.922], [4.804, 10.38, 18.33], [3.831, 8.946, 17.277], [7.119, 1.994, 17.061], [0.616, 1.672, 21.16], [7.307, 1.675, 22.691], [4.991, 6.552, 16.717], [7.799, 2.189, 15.182], [10.043, 10.342, 18.358], [1.748, 1.984, 17.222], [2.052, 8.674, 22.691], [1.863, 8.821, 14.866], [6.975, 6.926, 20.881], [1.729, 10.423, 20.875], [1.332, 5.368, 17.123], [8.785, 9.041, 17.724], [6.975, 5.289, 15.172], [9.745, 5.178, 22.637], [9.661, 3.34, 18.572], [9.746, 8.674, 22.632], [8.452, 6.924, 22.264], [4.446, 3.431, 20.686], [9.699, 6.927, 20.676], [7.304, 5.176, 22.694], [3.197, 3.422, 22.27], [8.452, 10.424, 22.261], [5.864, 1.675, 21.17], [9.702, 10.426, 20.676], [3.199, 10.422, 22.267], [2.597, 6.71, 17.94], [4.435, 3.264, 18.578], [2.35, 1.814, 15.296], [6.653, 5.318, 17.032], [3.198, 6.922, 22.27], [5.864, 8.676, 21.169], [4.432, 7.089, 18.551], [5.294, 5.166, 18.969], [0.225, 5.122, 19.005], [3.227, 7.593, 15.796], [4.024, 3.828, 14.749], [6.553, 6.16, 13.06], [9.936, 1.021, 14.324], [5.524, 3.381, 16.872], [2.578, 8.064, 12.51], [2.362, 5.798, 15.391], [6.111, 3.825, 12.328], [5.943, 9.902, 14.37]]}, "structure_after_r2SCAN": {"cell_angstrom": [10.5, 10.5, 28.0], "elements": "O Si O O Si Si O O O O O Si O Si O Si O O Si O O O O Si Si O Si O Si O Si O O O Si Si O O Si O O O Si O Si O Si Si Si O O O Si Si O O O Si O O O O O O O Si O O O O O O O O O Hf Hf O O O O O O O O Hf O O O O O O O Hf O O O O O O Hf Hf O O O O Hf O Hf Hf O O O Hf Hf O O O O Hf O O O Hf O Hf O O O Hf Hf Hf O Hf O Hf O Hf Hf Hf Hf O O Hf Ba Ba O O Ba O O Ba", "tags": "10000011001001100010110110111100101010111001000100110000111000100000101021221112222212211222121221111221111112211112122111212222222222111122111111111111", "positions_angstrom": [[8.329, 9.452, 9.728], [5.124, 1.172, 6.328], [5.323, 3.706, 8.666], [8.865, 1.651, 6.03], [7.66, 2.62, 6.549], [10.136, 1.412, 7.001], [7.913, 1.856, 12.48], [3.689, 0.281, 10.687], [8.237, 4.099, 6.297], [4.528, 6.225, 8.672], [10.084, 8.885, 11.841], [8.641, 9.618, 8.157], [7.549, 8.554, 5.306], [3.83, 0.982, 12.183], [3.227, 2.51, 11.989], [0.167, 6.698, 8.692], [8.772, 8.165, 7.455], [3.753, 8.69, 9.133], [2.863, 10.002, 9.522], [9.89, 0.076, 7.879], [9.82, 3.727, 10.606], [5.372, 1.271, 12.64], [0.75, 8.021, 7.895], [9.683, 7.337, 11.478], [0.313, 10.286, 11.175], [2.434, 0.303, 8.191], [7.289, 8.652, 10.716], [8.136, 7.268, 11.103], [2.408, 3.464, 10.98], [3.347, 4.449, 10.115], [5.025, 7.752, 8.716], [9.002, 6.321, 5.487], [6.277, 1.915, 10.385], [10.246, 2.674, 8.029], [8.862, 2.209, 13.787], [6.013, 2.256, 8.862], [1.103, 0.375, 12.392], [3.163, 4.462, 7.268], [10.452, 2.488, 9.708], [1.447, 4.361, 11.955], [6.756, 9.244, 12.045], [3.552, 1.296, 5.947], [1.809, 5.321, 6.966], [3.334, 0.092, 13.4], [9.44, 5.14, 6.515], [1.423, 5.681, 8.519], [2.34, 0.419, 6.582], [10.304, 4.391, 12.068], [8.935, 7.883, 5.847], [7.305, 10.165, 7.433], [1.442, 9.564, 10.196], [9.694, 3.566, 13.286], [4.047, 4.688, 8.66], [1.264, 8.144, 6.346], [5.156, 1.198, 7.965], [0.493, 4.634, 6.246], [6.136, 7.947, 9.823], [6.442, 2.332, 11.977], [10.067, 1.014, 10.346], [9.471, 5.82, 7.993], [0.996, 1.225, 6.176], [10.416, 8.448, 5.443], [9.963, 5.994, 12.36], [2.024, 6.709, 6.1], [6.22, 2.295, 5.837], [6.49, 9.203, 6.385], [7.465, 2.416, 8.153], [5.609, 8.139, 7.24], [0.101, 7.051, 10.206], [2.268, 9.375, 6.059], [1.56, 2.597, 9.92], [5.518, 10.246, 5.65], [4.518, 5.565, 22.366], [3.397, 1.771, 18.026], [7.002, 10.813, 20.598], [8.477, 3.814, 21.985], [9.536, 7.629, 18.131], [5.843, 2.144, 18.723], [10.417, 6.99, 16.515], [1.752, 3.81, 20.599], [4.52, 9.062, 22.362], [6.999, 3.815, 20.602], [9.724, 3.822, 20.398], [4.52, 2.064, 22.363], [2.848, 4.142, 17.216], [5.887, 5.565, 20.892], [4.477, 10.816, 20.405], [7.759, 6.87, 17.921], [7.948, 4.18, 17.486], [1.752, 7.31, 20.601], [2.078, 2.058, 22.413], [9.772, 2.066, 22.351], [5.939, 0.719, 16.545], [0.639, 5.561, 20.884], [8.685, 1.808, 17.944], [7.332, 9.065, 22.414], [2.077, 5.558, 22.414], [0.579, 2.146, 18.748], [5.644, 9.06, 18.823], [0.771, 0.565, 16.553], [1.331, 0.409, 14.472], [0.642, 9.06, 20.882], [4.474, 7.316, 20.407], [4.355, 7.781, 13.944], [0.476, 9.057, 18.825], [0.327, 3.803, 16.657], [4.773, 10.742, 18.072], [3.848, 9.293, 17.004], [7.1, 2.348, 16.865], [0.642, 2.06, 20.881], [7.333, 2.063, 22.412], [5.104, 6.957, 16.452], [7.834, 2.437, 15.012], [10.018, 10.696, 18.139], [1.752, 2.319, 16.997], [2.078, 9.062, 22.413], [1.794, 8.966, 14.741], [7.001, 7.313, 20.603], [1.755, 10.811, 20.596], [1.314, 5.68, 16.837], [8.797, 9.389, 17.459], [7.278, 5.917, 14.921], [9.77, 5.566, 22.358], [9.666, 3.703, 18.309], [9.772, 9.062, 22.354], [8.478, 7.312, 21.986], [4.472, 3.819, 20.408], [9.725, 7.315, 20.397], [7.33, 5.563, 22.416], [3.223, 3.81, 21.992], [8.478, 10.812, 21.983], [5.889, 2.063, 20.891], [9.728, 10.814, 20.397], [3.224, 10.81, 21.989], [2.674, 7.001, 17.616], [4.467, 3.666, 18.29], [2.318, 2.069, 15.073], [6.758, 5.717, 16.726], [3.224, 7.31, 21.992], [5.89, 9.064, 20.891], [4.498, 7.453, 18.292], [5.335, 5.543, 18.696], [0.246, 5.502, 18.718], [3.234, 7.821, 15.605], [3.9, 3.98, 14.502], [6.368, 6.244, 12.832], [9.902, 1.067, 14.175], [5.558, 3.795, 16.569], [2.464, 8.111, 12.438], [2.341, 6.053, 15.098], [6.002, 3.806, 12.346], [6.073, 9.797, 14.438]]}, "run_times": ["melt and quench of 2 cells with the learned potential PET-MAD, 64 runs (152 atoms): 2,449 to 5,325 s each on 4 vCPUs (AMD EPYC, Intel Xeon).", "r²SCAN relaxation, 127 runs (152 atoms): 85 to 1,193 s each on 16 vCPUs (AMD EPYC, Intel Xeon).", "HSE06 single point, 4 runs (152 atoms): 328 to 542 s each on 16 vCPUs (AMD EPYC)."]}